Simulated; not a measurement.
{"formula": "Ga3Ge", "space_group": "I4/mmm", "property": "Bader charges", "method": {"name": "r²SCAN, with Bader's analysis of the density", "program": "our DFT code", "known_error": "In our tests on over 100 crystals, our DFT code's and VASP's mean charges of an element differed by 0.01 e in the median, and by about 0.3 e at most, in perchlorates, where our DFT code's match a calculation with all the electrons."}, "notes": ["Sites are numbered by element in the order of the structure's list, and are given only where an element's atoms differ by 0.05 e or more.", "A Bader charge is not an oxidation state: in a salt it's usually smaller, and in an alloy it also counts how the atoms share the space.", "Our own script averages the atoms' charges, and gives any maximum of the density on a bond between two like atoms of a non-metal or metalloid to those atoms.", "Electrons between the atoms, as in an electride, count as an atom's unless the density has a maximum there."], "structure": {"cell": {"a": 3.876, "c": 9.743}, "sites": [["Ga", "2a", 0, 0, 0], ["Ga", "4d", 0, 0.5, 0.25], ["Ge", "2b", 0, 0, 0.5]], "relaxed_in": "r²SCAN", "starting_structure": "a calculated one from the Alexandria database"}, "values": {"mean_charges_e": {"Ga": 0.08, "Ge": -0.24}, "charges_of_unlike_sites_e": {"Ga1": 0.15, "Ga2": 0.05}, "mean_basin_volumes_Å3": {"Ga": 17.7, "Ge": 20.2}}, "ground_state": {"method": "r²SCAN", "program": "our DFT code", "energy_above_hull_meV_per_atom": 237, "magnetic_order": "none"}, "run_times": {"this_property": ["Our DFT code, r²SCAN single point with Bader charges (4 atoms, 3,087 k-points): 27 s on 4 vCPUs (Intel Xeon)."]}}